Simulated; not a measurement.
{"formula": "In2GeTe", "space_group": "I-42d", "property": "Seebeck coefficient against doping and temperature", "of": {"carriers": "electrons"}, "method": {"name": "Boltzmann equation at a constant relaxation time, on r²SCAN's bands with spin–orbit coupling and without rVV10", "program": "The DFT code and BoltzTraP2 26.3.1", "known_error": "In our tests on six undoped semimetals at 300 K, it had the wrong sign in four, and missed the measured coefficients by 9 to 177 μV/K. In later tests with the DFT code on ScAs and WSi₂, whose bands overlap by over 1 eV, it had the right signs, and missed their small coefficients by up to 7 μV/K. In our tests on 18 doped crystals with gaps under 1 eV in r²SCAN, it missed 76 measured coefficients by 24 μV/K in the median, and nine in ten by under 100."}, "notes": ["BoltzTraP2 interpolated the bands from 122 k-points that symmetry leaves distinct, and misses further points near the edges by about 3 meV.", "The undoped values hang on the gap, and the coefficient above all on the assumption that electrons and holes have the same relaxation time. At 300 K they hold only for a perfect crystal, since a real one's defects can outnumber so few carriers.", "Each mass is that of one parabolic band with as many electrons and the same conductivity or Seebeck coefficient. Those are of the electrons alone, and count the undoped crystal's own among them.", "The values without an axis are for grains of all orientations side by side.", "While one sign of carrier conducts, the coefficient depends on how the relaxation time changes with energy, and not on its length. The second set of values has scattering in proportion to the density of states, which in doped crystals missed measurements by more, nearly always falling short, and sometimes had the wrong sign.", "Doping only moves the Fermi level in the static crystal's bands, which is crude at 10²¹ per cm³. Phonon drag and polarons are left out, and whether the crystal can be so doped or so heated isn't calculated.", "The remaining notes are on the crystal's structure and ground state.", "The ground state's two gaps alone don't show whether spin–orbit coupling has inverted the bands.", "With spin–orbit coupling a gap in r²SCAN+rVV10 is usually too narrow, unless the bands are inverted, so it needn't be nearer the real one than the gap without."], "caution": "Some of these results are doubtful; see the notes after them.", "structure": {"cell": {"a": 6.358, "c": 12.747}, "sites": [["In", "8d", 0.206, 0.25, 0.125], ["Ge", "4a", 0, 0, 0], ["Te", "4b", 0, 0, 0.5]], "relaxed_in": "r²SCAN+rVV10", "starting_structure": "a calculated one from the Alexandria database"}, "values": {"net_doping_per_cm3": [1e+18, 1e+19, 1e+20, 1e+21], "seebeck_coefficient_microvolt_per_K": {"300 K": [-75, -33, null, null], "600 K": [-118, -67, null, null], "900 K": [-98, -100, null, null]}, "seebeck_coefficient_with_scattering_by_density_of_states_microvolt_per_K": {"300 K": [-9, 1, null, null], "600 K": [-40, 1, null, null], "900 K": [-42, -5, null, null]}, "seebeck_coefficient_by_axis_microvolt_per_K": {"a": {"300 K": [-74, -33, null, null], "600 K": [-116, -66, null, null], "900 K": [-98, -99, null, null]}, "c": {"300 K": [-77, -34, null, null], "600 K": [-120, -68, null, null], "900 K": [-98, -100, null, null]}}, "conductivity_over_relaxation_time_1e18_per_ohm_m_s": {"300 K": [0.73, 3.6, null, null], "600 K": [0.8, 3.4, null, null], "900 K": [1.4, 3.3, null, null]}, "conductivity_over_relaxation_time_by_axis_1e18_per_ohm_m_s": {"a": {"300 K": [0.79, 3.7, null, null], "600 K": [0.85, 3.6, null, null], "900 K": [1.5, 3.4, null, null]}, "c": {"300 K": [0.63, 3.3, null, null], "600 K": [0.7, 3.2, null, null], "900 K": [1.3, 3.0, null, null]}}, "undoped_seebeck_coefficient_microvolt_per_K": {"300 K": -165, "600 K": -106, "900 K": -86}, "undoped_seebeck_coefficient_with_scattering_by_density_of_states_microvolt_per_K": {"300 K": -153, "600 K": -69, "900 K": -49}, "undoped_seebeck_coefficient_by_axis_microvolt_per_K": {"a": {"300 K": -166, "600 K": -106, "900 K": -87}, "c": {"300 K": -162, "600 K": -106, "900 K": -85}}, "undoped_conductivity_over_relaxation_time_1e18_per_ohm_m_s": {"300 K": 0.085, "600 K": 0.53, "900 K": 1.3}, "undoped_conductivity_over_relaxation_time_by_axis_1e18_per_ohm_m_s": {"a": {"300 K": 0.091, "600 K": 0.57, "900 K": 1.3}, "c": {"300 K": 0.072, "600 K": 0.46, "900 K": 1.1}}, "undoped_carriers_of_each_sign_per_cm3": {"300 K": 6.8e+16, "600 K": 7.3e+17, "900 K": 2.5e+18}, "fermi_level_above_the_conduction_band_bottom_eV": {"300 K": [0.14, 0.38, null, null], "600 K": [0.13, 0.36, null, null], "900 K": [0.17, 0.33, null, null]}, "conductivity_mass_in_electron_masses": {"300 K": [0.038, 0.078, null, null], "600 K": [0.047, 0.082, null, null], "900 K": [0.065, 0.088, null, null]}, "seebeck_mass_in_electron_masses": {"300 K": [0.026, 0.051, null, null], "600 K": [0.031, 0.053, null, null], "900 K": [0.042, 0.058, null, null]}, "highest_power_factor_over_relaxation_time_1e10_W_per_m_K2_s": {"300 K": 0.44, "600 K": 1.6, "900 K": 4.4}, "doping_at_that_power_factor_per_cm3": {"300 K": 3e+17, "600 K": 2e+19, "900 K": 3e+19}, "seebeck_coefficient_at_that_power_factor_microvolt_per_K": {"300 K": -118, "600 K": -52, "900 K": -84}, "with_a_coefficient_of_at_least_100_microvolt_per_K": {"highest_power_factor_over_relaxation_time_1e10_W_per_m_K2_s": {"600 K": 1.4, "900 K": 3.2}, "doping_at_that_power_factor_per_cm3": {"600 K": 3e+18, "900 K": 1e+19}, "seebeck_coefficient_at_that_power_factor_microvolt_per_K": {"600 K": -100, "900 K": -100}}, "gap_of_these_bands_eV": 0.1}, "ground_state": {"method": "r²SCAN+rVV10", "program": "dft", "energy_above_hull_meV_per_atom": 6, "magnetic_order": "none"}, "notes_on_the_results": {"notes": ["The undoped crystal's own electrons and holes change the coefficient by 10 μV/K or more up to 10¹⁸ per cm³ at 600 K and up to 10¹⁸ at 900 K, and the second set's often at heavier doping and lower temperature too. Those values hang on the gap, and on giving electrons and holes the same relaxation time. r²SCAN usually makes a gap too narrow. HSE06 gives these bands a gap of 0.36 eV.", "The bands have a gap of 0.10 eV, against a gap of 0.26 eV without spin–orbit coupling. A narrow gap or an overlap can change much with the method, and these results with it.", "Within 0.3 eV of their bottom, the conduction bands have minima at Γ (one valley).", "A null Seebeck coefficient at one doping is where the Fermi level would lie over 0.5 eV beyond the gap, which wasn't calculated.", "The highest power factor is sought among the dopings of 10¹⁷ to 10²¹ per cm³ that give the coefficient the carriers' own sign, and leave the Fermi level within 0.5 eV of the gap. At 600 and 900 K it is still rising at one of those limits. At 600 and 900 K its coefficient is under 100 μV/K in size, so the carriers' own conduction of heat would leave a poor thermoelectric.", "The remaining notes are on the crystal's structure and ground state.", "In r²SCAN+rVV10, a gap as narrow as this crystal's is often half the real one, or less."]}, "run_times": {"this_property": ["r²SCAN single point, 2 runs (8 atoms): 6 s (32 k-points) and 11 s (147 k-points) on 4 vCPUs (Intel Xeon).", "r²SCAN single point with band energies, 4 runs (8 atoms, 5×5×5 k-mesh): from 11 s (bands at 10 k-points) to 27 s (bands at 61 k-points) on 4 vCPUs (Intel Xeon), summing to 64 s.", "r²SCAN+SOC single point with band energies, 2 runs (8 atoms, 75 k-points): 19 s (bands at 8 k-points) and 28 s (bands at 20 k-points) on 4 vCPUs.", "r²SCAN+SOC single point with band energies, 2 runs (8 atoms, 75 k-points): 4 s (bands at 60 k-points) and 4 s (bands at 62 k-points) on one H100 GPU.", "BoltzTraP2, band interpolation and Boltzmann transport (8 atoms, 12 bands, 122 irreducible k-points): 8 s on 4 vCPUs (Intel Xeon).", "BoltzTraP2, band interpolation and search for valleys (8 atoms, 12 bands, 122 irreducible k-points): 8 s on 4 vCPUs (Intel Xeon).", "Together these used 9.6 vCPU-minutes and 7 s of an H100."]}}